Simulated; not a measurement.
{"formula": "MnIrPdAl", "space_group": "I-4m2", "property": "orbital make-up of the electronic states", "method": {"name": "r²SCAN, with Löwdin's projections of the states", "program": "our DFT code", "known_error": "In our tests on 61 crystals, our DFT code and VASP agreed within 0.05 eV on a centre and 1 point on a share nine times in ten, but another choice of orbitals often changes a share by 10 to 60% of itself, and typically moves a centre by 0.1 eV, or by 0.3 for an early metal's d and 0.7 for a metal's p."}, "notes": ["Our DFT code projects the states on free atoms' orbitals, made orthogonal by Löwdin's method, and our own script averages over energy, so counts and shares are approximate.", "A shell's centre is the mean energy of the middle 80% of its filled states, over all its element's atoms, and its marks are the means around their 10% and 90% points. Its count includes its share of the bonds, so a formally empty shell has one too.", "Energies are from the Fermi level, and states are counted down to −12 eV, or −17 for Al 3p. A shell may have gaps between its marks, so its centre is a mean and needn't be a level. Weight in a distant band can pull a mark far out, and the centre too.", "Densities of states are of both spins, and are converged to about 5%, except beside narrow peaks and in dips. Those at the Fermi level are averaged over about 0.1 eV, so beside a steep edge they take in its tail.", "The rest of the states lies in shells that aren't named, such as most elements' outer s, or in no orbital, as between the atoms. Most metals' empty p shells aren't projected on, so their neighbours' counts and shares take in part of that weight.", "These states are calculated without spin–orbit coupling, which would split Ir 5d.", "The remaining notes are on the crystal's structure and ground state.", "r²SCAN can give a metal moments that are too large, or that the real one lacks, and can choose the wrong order."], "caution": "The crystal's structure or ground state is in some doubt; see the notes after the results.", "structure": {"cell": {"a": 4.14, "c": 6.56}, "sites": [["Mn", "2a", 0, 0, 0], ["Ir", "2c", 0, 0.5, 0.25], ["Pd", "2d", 0, 0.5, 0.75], ["Al", "2b", 0, 0, 0.5]], "relaxed_in": "r²SCAN", "starting_structure": "a calculated one from the Alexandria database"}, "values": {"filled_shells": {"Mn 3d": {"electrons_per_atom": 5.5, "centre_eV": -3.21, "lower_mark_eV": -5.3, "upper_mark_eV": -1.3}, "Ir 5d": {"electrons_per_atom": 8.3, "centre_eV": -3.11, "lower_mark_eV": -5.5, "upper_mark_eV": -1.2}, "Pd 4d": {"electrons_per_atom": 9.3, "centre_eV": -3.95, "lower_mark_eV": -5.7, "upper_mark_eV": -1.8}, "Al 3p": {"electrons_per_atom": 2.3, "centre_eV": -4.29, "lower_mark_eV": -7.0, "upper_mark_eV": -1.2}}, "states_at_the_fermi_level_per_eV_per_atom": 0.14, "mean_states_per_eV_per_atom_in_ranges_from_the_fermi_level": {"−1.5 to 0 eV": 0.56, "−0.3 to 0 eV": 0.14, "0 to 0.3 eV": 0.18, "0 to 1.5 eV": 0.45}, "shares_at_the_fermi_level_percent": {"Ir 5d": 28, "Al 3p": 23, "Pd 4d": 17, "Mn 3d": 15, "the rest": 18}, "states_at_the_fermi_level_per_eV_per_atom_of_its_element": {"Mn 3d": 0.08, "Ir 5d": 0.15, "Pd 4d": 0.092, "Al 3p": 0.13}}, "ground_state": {"method": "r²SCAN", "program": "our DFT code", "energy_above_hull_meV_per_atom": 44, "magnetic_order": "antiferromagnetic"}, "notes_on_the_results": {"notes": ["Within 1.5 eV of the Fermi level the density of states, per eV and atom and averaged over about 0.1 eV, is highest (1.29) at −1.20 eV. It stays above half of that from −1.38 to −0.83 eV. Within 1.5 eV of the Fermi level it is lowest (0.13) at −0.10 eV.", "The remaining notes are on the crystal's structure and ground state.", "The crystal's relaxation began in space group F-43m with 4 atoms in the primitive cell, and didn't keep that symmetry.", "Against the structure on which the magnetic orders were first compared, the lowest one's relaxation strains the crystal by up to 7.5%."]}, "run_times": {"this_property": ["Our DFT code, r²SCAN single point with density of states (8 atoms, 486 k-points, 2,560-point k-mesh for the density of states, spin-polarised): 26 s on 16 vCPUs (AMD EPYC)."]}}